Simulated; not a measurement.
{"formula": "CuCrSnSe4", "space_group": "Imma", "property": "band gap and magnetic moments under pressure", "method": {"name": "r²SCAN, from cells of slightly less and more volume with the shape and atoms relaxed, at 0 K", "program": "dft", "known_error": "In our tests of r²SCAN on nine mostly stiff crystals without moments, the gap's dE/d ln V was on average 1.0 eV from the measured one and its dE/dP 7 meV per GPa, though a soft crystal's error per GPa can be many times that, and those tests say nothing of a magnet's slopes."}, "notes": ["The slopes leave out spin–orbit coupling, which can change them.", "The remaining notes are on the crystal's structure and ground state.", "r²SCAN can choose the wrong magnetic order, or give one to a crystal that really has none."], "caution": "Some of these results are doubtful; see the notes after them.", "structure": {"cell": {"a": 7.544, "b": 7.666, "c": 10.693}, "sites": [["Cu", "4e", 0, 0.25, 0.6333], ["Cr", "4c", 0.25, 0.25, 0.25], ["Sn", "4a", 0, 0, 0], ["Se", "8h", 0, 0.0213, 0.2509], ["Se", "8i", 0.2475, 0.25, 0.4891]], "relaxed_in": "r²SCAN", "starting_structure": "a calculated one from the Materials Project"}, "values": {"gap_slope_with_pressure_meV_per_GPa": 2.7, "gap_slope_with_log_volume_eV": -0.2, "least_direct_gap_slope_with_log_volume_eV": -0.2, "log_moment_slope_with_log_volume": 0.52, "hydrostatic_bulk_modulus_GPa": 72.0}, "ground_state": {"method": "r²SCAN", "program": "dft", "energy_above_hull_meV_per_atom": 0, "band_gap_eV": 0.19, "band_gap_with_spin_orbit_eV": 0.14, "magnetic_order": "antiferromagnetic"}, "notes_on_the_results": {"notes": ["With 1% less and more volume (steps of 0.01 in ln V), and the shape and atoms relaxed, in the same magnetic order, the pressure changes by +0.74 and −0.70 GPa, which is a bulk modulus of 72.0 GPa. Each 1% of volume changes a by 0.36%, b by 0.32% and c by 0.33%.", "The r²SCAN gap changes by +3 meV when squeezed and by −1 meV when stretched, so dE/d ln V is −0.20 eV and dE/dP is 2.7 meV per GPa. The two sides differ, so that slope is rough.", "The gap stays direct, so the least direct gap has nearly the same slope.", "The integral of the spin density's size, which is 0.53 μB per atom, changes by −0.52% when squeezed and by +0.52% when stretched, so d ln m/d ln V is 0.52.", "A slope of under 1 eV in the volume is within the method's error, so even its sign is unsure.", "The remaining notes are on the crystal's structure and ground state.", "The ground state's band edges weren't searched for again with spin–orbit coupling, so its gap with that may be too wide.", "Calculated moments can open a gap as narrow as this crystal's in one that is really a metal, as r²SCAN's do in TaSe₂, though a real gap may also be wider."]}, "run_times": {"this_property": ["r²SCAN relaxation in a fixed cell, 8 runs (28 atoms, 72 k-points, spin-polarised): from 31 s (1 step) to 76 s (3 steps) on 16 vCPUs (AMD EPYC), summing to 6.9 min.", "r²SCAN single point with band energies, 3 runs (28 atoms, 72 k-points, bands at 72 k-points, spin-polarised): 70 to 75 s each on 16 vCPUs (AMD EPYC), summing to 3.6 min.", "Together these used 2.8 vCPU-hours."]}}